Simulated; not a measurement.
{"formula": "SiPF", "space_group": "R3m", "property": "effective masses", "method": {"name": "r²SCAN+rVV10 without spin–orbit coupling or phonons, as the bare bands' conductivity masses, averaged over each edge's carriers at 300 K", "program": "The DFT code and BoltzTraP2 26.3.1", "known_error": "In our tests against HSE06 with spin–orbit coupling, r²SCAN's mean masses were 8% off for the electrons of 12 semiconductors and 13% off for the holes of nine, which were mostly too light."}, "notes": ["A carrier's mass is the harmonic mean over directions.", "The distance to the next band is the least at one k-point, among the states within 0.1 eV of the edge.", "Coordinates of k are in the reciprocal axes of the conventional cell.", "The remaining notes are on the crystal's structure and ground state.", "The gap in r²SCAN+rVV10 is typically 20 to 30% too narrow, by our tests."], "values": {"electron_mass_mₑ": 0.33, "electron_masses_by_direction_mₑ": {"in the ab plane": 0.22, "along c": 17}, "electron_density_of_states_mass_mₑ": 2.7, "effective_density_of_conduction_states_at_300_K_per_cm3": 1.1e+20, "conduction_bottom_at": "zone-boundary point k = (0, 0.5, 1)", "distance_to_the_next_conduction_band_eV": 0.74, "hole_mass_mₑ": 1.0, "hole_masses_by_direction_mₑ": {"in the ab plane": 0.71, "along c": 12}, "hole_density_of_states_mass_mₑ": 5.5, "effective_density_of_valence_states_at_300_K_per_cm3": 3.3e+20, "valence_top_at": "Γ", "distance_to_the_next_valence_band_eV": 0.0}, "structure": {"cell": {"a": 3.515, "c": 15.992}, "sites": [["Si", "3a", 0, 0, 0], ["P", "3a", 0, 0, 0.3924], ["F", "3a", 0, 0, 0.9001]], "relaxed_in": "r²SCAN+rVV10", "starting_structure": "a calculated one from the Alexandria database"}, "ground_state": {"method": "r²SCAN+rVV10", "program": "dft", "energy_above_hull_meV_per_atom": 81, "magnetic_order": "none"}, "notes_on_the_results": {"notes": ["Two bands meet at the valence top, to within 5 meV."]}, "run_times": {"this_property": ["r²SCAN+rVV10 single point with band energies, 6 runs (3 atoms, 196 k-points): from 3 s (bands at 1 k-point) to 15 s (bands at 293 k-points) on 4 vCPUs (AMD EPYC), summing to 54 s.", "BoltzTraP2, band interpolation and Boltzmann transport (3 atoms, 3 bands, 603 irreducible k-points): 9 s on 4 vCPUs (Intel Xeon).", "Together these used 4.2 vCPU-minutes."]}}